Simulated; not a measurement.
{"material": "Ag(111) on YOF(0001) (rhombohedral oxyfluoride structure)", "family": "metal films on oxides and halides", "design": {"metal": "Ag(111)", "substrate": "YOF(0001)"}, "interface": "Ag(111) on YOF(0001) (rhombohedral oxyfluoride structure)", "metal_structure": "fcc", "model": "A clean film on a clean face, at 0 K. It is strained to a common cell with at least six of its atoms to a layer, and never to a smaller one or a multiple of that, even where the two lattices match, so it usually meets the face at many different sites. The work of adhesion is the work to part them, or twice the metal's surface energy if that is less. The contact angle follows from it by the Young–Dupré equation.", "method": "r²SCAN+rVV10 with PAW at 450 eV, in the DFT code. The learned potential PET-MAD searched for the face's reconstruction and the film's placing, and DFT relaxed the lowest that it found, with the ceramic's lower half held and the film's outer layers rigid. There is no dipole correction. Each material's crystal and surface energy, and an insulator's band edges, were calculated once beforehand, and aren't among this design's timed runs.", "check_against_measurements": {"summary": "The work of adhesion was compared with published wetting, mostly read at second hand (Harding 1970, Ogino 1973, Li 1992, Gladkikh 2015, and others). Nearly all is of liquid drops, whose works were divided by 0.78, the median ratio of the liquids' measured tensions to the calculated surface energies. On 46 pairs, changes were 0.73 J/m² off, against 0.84 for predicting none, but changes of substrate alone were no better than predicting none, and Fe, Co and Ni on silica came out about 1 J/m² too low. So the least change is supported only for a change of metal. A single contact angle, fitted to all pairs, does better, at 0.60. Pairs that reacted in the laboratory were left out, though some are allowed here, such as Ti on MgO. The angle was not scored, and the height and the barrier are unchecked. Three pairs that were found later, on Y₂O₃ and BaTiO₃, were missed by 0.4 to 0.6 J/m², and leave those figures nearly as they are. Only 16 of the listed crystals were compared, so the rest are unchecked, as are films of Sb, Bi and compounds.", "properties": {"work of adhesion": {"bar": "missed, with an error in a change of 0.73 J/m² where at most 0.45 was allowed, and 73% of signs right where 80% were needed", "least_change_taken_as_resolved": "0.8 J/m²"}}, "failed": {"a work of adhesion's change between two substrates": "an error in a change of 0.68 J/m², against a bar of 0.45 and 0.60 for predicting no change"}}, "work_of_adhesion_J_per_m2": 0.44, "work_to_part_J_per_m2": 0.44, "work_to_part_before_sides_relax_J_per_m2": 0.44, "work_to_part_by_PET_MAD_J_per_m2": 0.26, "given_back_as_sides_relax_J_per_m2": {"film": 0.0, "ceramic": 0.0}, "contact_angle_degrees": 130, "metal_surface_energy_J_per_m2": 1.24, "ceramic_surface_energy_mean_of_both_faces_J_per_m2": 0.68, "first_layer_above_highest_ceramic_atom_angstrom": 2.7, "first_layer_to_nearest_ceramic_atom": {"Ag–F": {"least_angstrom": 2.77, "mean_angstrom": 3.06, "film_atoms": 7, "film_atoms_near_the_least": 3, "near_means_within_angstrom": 0.35}, "Ag–Y": {"least_angstrom": 3.85, "mean_angstrom": 4.03, "film_atoms": 7, "film_atoms_near_the_least": 6, "near_means_within_angstrom": 0.35}, "Ag–O": {"least_angstrom": 4.33, "mean_angstrom": 4.52, "film_atoms": 7, "film_atoms_near_the_least": 7, "near_means_within_angstrom": 0.35}}, "in_the_top_angstrom_of_a_cell_of_the_bare_face": "1 F", "area_angstrom2": 49.7, "film_principal_strains": [-0.0069, -0.0069], "angle_as_laid_between_film_shortest_in_plane_bond_and_face_shortest_repeat_degrees": 19.1, "k_mesh": [4, 4, 1], "electron_barrier_with_HSE06_edges_eV": 3.14, "ceramic_HSE06_gap_on_its_mesh_eV": 6.66, "barrier_range_over_the_middle_atoms_eV": 0.08, "barrier_definition": "The bulk's HSE06 conduction edge, lined up on the electrostatic potential at the slab's middle atoms, less the slab's r²SCAN+rVV10 Fermi level. The range is the span of those atoms' line-ups. That span is between single sites of a thin, relaxed slab, and isn't the mean's error. In 173 test designs the innermost atoms alone moved the mean by at most about 0.25 eV.", "bulk_HSE06_and_r2SCAN_edges_seconds_on_16_CPUs": 13, "crystals": ["YOF is indexed in R-3m, with a = 3.786 Å, c = 18.834 Å, as DFT relaxed it. It started from the Crystallography Open Database's entry 2106385, which PET-MAD relaxed first."], "structure_relaxed_by_PET_MAD": {"cell_angstrom": [[3.786, 6.558, 0.0], [-7.572, 0.0, 0.0], [0.0, 0.0, 32.092]], "elements": ["F", "F", "F", "F", "Y", "Y", "Y", "Y", "O", "O", "O", "O", "O", "O", "O", "O", "Y", "Y", "Y", "Y", "F", "F", "F", "F", "F", "F", "F", "F", "Y", "Y", "Y", "Y", "O", "O", "O", "O", "O", "O", "O", "O", "Y", "Y", "Y", "Y", "F", "F", "F", "F", "Ag", "Ag", "Ag", "Ag", "Ag", "Ag", "Ag", "Ag", "Ag", "Ag", "Ag", "Ag", "Ag", "Ag", "Ag", "Ag", "Ag", "Ag", "Ag", "Ag", "Ag", "Ag", "Ag", "Ag", "Ag", "Ag", "Ag", "Ag"], "positions_angstrom": [[-0.001, 6.556, 5.5], [-1.894, 3.278, 5.5], [-3.787, 6.556, 5.5], [-5.68, 3.278, 5.5], [-1.894, 1.092, 6.562], [-0.0, 4.37, 6.562], [-5.68, 1.092, 6.562], [-3.786, 4.37, 6.562], [-0.001, 2.185, 7.126], [1.892, 5.464, 7.126], [-3.787, 2.185, 7.126], [-1.894, 5.464, 7.126], [-1.893, 1.092, 8.813], [-0.0, 4.371, 8.813], [-5.679, 1.092, 8.813], [-3.786, 4.371, 8.813], [-0.0, 2.185, 9.375], [1.893, 5.464, 9.375], [-3.786, 2.185, 9.375], [-1.893, 5.464, 9.375], [-3.786, 0.0, 10.426], [-1.893, 3.279, 10.426], [0.0, 0.0, 10.426], [1.893, 3.279, 10.426], [-0.0, 2.186, 11.838], [1.892, 5.465, 11.838], [-3.786, 2.186, 11.838], [-1.893, 5.465, 11.84], [-0.0, 6.557, 12.862], [-1.895, 3.278, 12.862], [3.784, 6.558, 12.862], [1.892, 3.279, 12.864], [-1.894, 1.092, 13.443], [-0.001, 4.37, 13.444], [-5.679, 1.094, 13.444], [-3.789, 4.372, 13.444], [0.0, 6.554, 15.147], [-1.895, 3.279, 15.147], [3.787, 6.558, 15.147], [1.892, 3.279, 15.156], [-1.894, 1.092, 15.694], [-0.006, 4.37, 15.691], [-5.678, 1.089, 15.69], [-3.786, 4.375, 15.692], [-0.011, 2.186, 16.818], [1.901, 5.472, 16.82], [-3.782, 2.174, 16.816], [-1.895, 5.466, 16.81], [0.342, 7.92, 19.422], [-0.2, 5.108, 19.478], [3.06, 8.845, 19.416], [-2.36, 6.963, 19.467], [0.898, 10.726, 19.468], [-5.068, 6.031, 19.415], [-1.818, 9.784, 19.462], [1.431, 9.159, 21.833], [0.888, 6.358, 21.837], [4.129, 10.095, 21.847], [-1.274, 8.225, 21.846], [-1.819, 5.415, 21.871], [-3.987, 7.288, 21.831], [-0.739, 11.04, 21.844], [2.506, 10.411, 24.239], [1.965, 7.601, 24.239], [1.424, 4.79, 24.239], [-0.198, 9.474, 24.239], [-0.739, 6.664, 24.239], [-2.903, 8.538, 24.239], [-3.444, 5.727, 24.239], [0.342, 7.913, 26.592], [-0.198, 5.103, 26.592], [3.047, 8.85, 26.592], [-2.362, 6.976, 26.592], [0.883, 10.723, 26.592], [-5.066, 6.04, 26.592], [-1.821, 9.787, 26.592]]}, "structure_relaxed_by_DFT": {"cell_angstrom": [[3.786, 6.558, 0.0], [-7.572, 0.0, 0.0], [0.0, 0.0, 32.092]], "elements": ["F", "F", "F", "F", "Y", "Y", "Y", "Y", "O", "O", "O", "O", "O", "O", "O", "O", "Y", "Y", "Y", "Y", "F", "F", "F", "F", "F", "F", "F", "F", "Y", "Y", "Y", "Y", "O", "O", "O", "O", "O", "O", "O", "O", "Y", "Y", "Y", "Y", "F", "F", "F", "F", "Ag", "Ag", "Ag", "Ag", "Ag", "Ag", "Ag", "Ag", "Ag", "Ag", "Ag", "Ag", "Ag", "Ag", "Ag", "Ag", "Ag", "Ag", "Ag", "Ag", "Ag", "Ag", "Ag", "Ag", "Ag", "Ag", "Ag", "Ag"], "positions_angstrom": [[-0.001, 6.556, 5.5], [-1.894, 3.278, 5.5], [-3.787, 6.556, 5.5], [-5.68, 3.278, 5.5], [-1.894, 1.092, 6.562], [-0.0, 4.37, 6.562], [-5.68, 1.092, 6.562], [-3.786, 4.37, 6.562], [-0.001, 2.185, 7.126], [1.892, 5.464, 7.126], [-3.787, 2.185, 7.126], [-1.894, 5.464, 7.126], [-1.893, 1.092, 8.813], [-0.0, 4.371, 8.813], [-5.679, 1.092, 8.813], [-3.786, 4.371, 8.813], [-0.0, 2.185, 9.375], [1.893, 5.464, 9.375], [-3.786, 2.185, 9.375], [-1.893, 5.464, 9.375], [-3.786, 0.0, 10.426], [-1.893, 3.279, 10.426], [0.0, 0.0, 10.426], [1.893, 3.279, 10.426], [0.0, 2.185, 11.799], [1.893, 5.464, 11.799], [-3.786, 2.186, 11.798], [-1.893, 5.464, 11.799], [0.0, 6.556, 12.845], [-1.894, 3.278, 12.845], [3.786, 6.558, 12.845], [1.893, 3.278, 12.847], [-1.893, 1.092, 13.41], [0.0, 4.37, 13.412], [-5.678, 1.093, 13.412], [-3.788, 4.371, 13.413], [0.0, 6.554, 15.098], [-1.894, 3.279, 15.098], [3.787, 6.558, 15.098], [1.892, 3.278, 15.106], [-1.894, 1.092, 15.662], [-0.003, 4.371, 15.666], [-5.677, 1.09, 15.665], [-3.785, 4.373, 15.666], [-0.012, 2.186, 16.719], [1.901, 5.474, 16.718], [-3.781, 2.175, 16.717], [-1.894, 5.465, 16.714], [0.357, 7.897, 19.403], [-0.184, 5.085, 19.447], [3.067, 8.831, 19.396], [-2.344, 6.954, 19.442], [0.903, 10.708, 19.441], [-5.052, 6.018, 19.398], [-1.803, 9.768, 19.433], [1.436, 9.15, 21.778], [0.891, 6.348, 21.78], [4.134, 10.087, 21.787], [-1.271, 8.216, 21.788], [-1.814, 5.406, 21.803], [-3.982, 7.278, 21.776], [-0.734, 11.03, 21.786], [2.498, 10.426, 24.135], [1.958, 7.616, 24.135], [1.417, 4.805, 24.135], [-0.206, 9.489, 24.135], [-0.747, 6.679, 24.135], [-2.91, 8.552, 24.135], [-3.451, 5.742, 24.135], [0.335, 7.928, 26.488], [-0.206, 5.117, 26.488], [3.039, 8.864, 26.488], [-2.369, 6.991, 26.488], [0.876, 10.738, 26.488], [-5.074, 6.054, 26.488], [-1.828, 9.801, 26.488]]}, "run_times": ["search of a film's placings with PET-MAD (76 atoms): 35 s on 16 vCPUs (AMD EPYC).", "r²SCAN+rVV10 relaxation of a slab, 5 runs (28 to 76 atoms): 31 to 232 s each on 16 vCPUs (AMD EPYC, Intel Xeon).", "r²SCAN+rVV10 levels of a slab (76 atoms): 80 s on 16 vCPUs (AMD EPYC)."]}